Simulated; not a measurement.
{"conductor": "RuAl (CsCl type)", "boundary": "Σ7 (321)[-111] symmetric tilt boundary", "disorientation_deg": 38.2, "guest": "H as an interstitial", "series": ["The resistance that guests add to the Σ7 (321)[-111] symmetric tilt boundary of RuAl (CsCl type)", "The resistance that H adds to conductors' grain boundaries"], "method": "Landauer transmission at zero bias between two semi-infinite perfect crystals, from plane-wave PAW DFT in our DFT code, in r²SCAN, PBEsol and LAK (the meta-GGA of Lebeda, Aschebrock and Kümmel), all on one structure. The junction's potential comes from a slab of 123 atoms, with about 15 Å or more of each crystal, k-points that span 38 Å or more, a Gaussian smearing of 0.1 eV and no search for lower electronic states. Each crystal's potential comes from a bulk run of its own. The plane waves fade out smoothly around 510 eV in r²SCAN, 480 eV in PBEsol and 570 eV in LAK. The conductance per area, G, is averaged over the electrons' energies at 300 K, with the atoms at rest, and is summed over 473 inequivalent k-points in r²SCAN, which the program refined. With G₁ and G₂ the perfect crystals' ballistic conductances, the specific resistance is 1/G − (1/G₁ + 1/G₂)/2, a formula that takes the arriving electrons' directions to be randomised. 1 fΩ m² is 10⁻¹⁵ Ω m². Those sizes and methods are of the cell with 3.0 guests per nm². The clean boundary has the same cutoffs, in its own repeat.", "structure_found_by": "The clean boundary is flat, ordered and at 0 K. 764 trials on interatomic potentials, ranked by the learned potential PET-MAD, proposed its forms, at the crystal's own composition. r²SCAN relaxed the best in a periodic bicrystal, whose boundaries are about 12 Å apart, and this is the lowest that ended soundly, or the simplest that ties with it. It was then set between two perfect crystals at r²SCAN's lattice, which were held at the offset of that bicrystal's grains, and r²SCAN relaxed the 19 Å between them again, in a slab with about 7 Å or more of each. At 1.0 guests per nm², a learned potential proposed the guest's sites, r²SCAN relaxed 14 of them, and the lowest sound one was taken. Each denser cell starts from that site in a smaller repeat, with no new search, so it needn't be the lowest form at its coverage, and whether it would form wasn't calculated. Every cell was relaxed as a bicrystal with guests at one of its two boundaries, whose grains could part and slide, and then between perfect crystals as the clean one was. The guests are an ordered array, and not a random one. The dilute guest had no moment over 0.1 μB, so no cell has spin.", "tests": "On 15 ordered grain boundaries in 11 conductors, 25 Å of each crystal in the slab changed the resistance by at most 0.5%. Relaxing a region about 10 Å thicker around each of those boundaries changed its resistance by at most 2%. As a second code, SIESTA with TBtrans repeated 200 of our smaller ordered boundaries in PBEsol, on the same structures and by the same formula. Of those, 95 had a guest, and 183 were drawn at random. It gave no result on 2 more. Our DFT code's whole resistance differed from SIESTA's by a median 1.3%, and by at most 20%. In seven null tests, in which the guest was the host's own atom in a shaken supercell, the resistance came within 1.5% of the clean boundary's, and our margin for a real change is twice that. Without the refined run, what the guests add in the main method moved by a median 0.2% of the clean boundary's resistance, and by at most 3%, in 51 cells of 19 cases. A null test at copper's coherent twin was then 3.6% off, so without that run the margin is 7% at a boundary that reflects under a tenth.", "lab_check": "We found no usable measurement of what a known amount of an impurity adds to a boundary's resistance. On elemental metals' clean boundaries this method missed its lab check, as in earlier studies, since real polycrystals resisted up to several times as much.", "the_dilute_site": {"about": "In r²SCAN, PBEsol and RPBE, on r²SCAN's structures, scaled to each method's lattice, at a fixed length and at 0 K. A negative energy favours the boundary over the guest's lowest such site in the bulk. In 20 tests, twice the area moved such an energy by about 0.04 eV on average (3 to 6% of the mean size), and by 0.2 eV at most. The lab check above isn't of these energies.", "sort": "an added atom", "distance_from_the_boundary's_plane_A": 1.54, "segregation_energy_eV": {"r²SCAN": -0.45, "PBEsol": -0.42, "RPBE": -0.4}}, "by_coverage": [{"guests_per_nm2": 1.0, "guests'_spacing_along_their_rows_and_between_those_A": [9.4, 10.6], "doubts": ["Some of these results are doubtful; see the notes after them."], "results": {"r²SCAN": {"specific_resistance_fOhm_m2": 1.26, "conductance_per_fOhm_m2": 0.5021, "perfect_crystal's_ballistic_conductance_per_fOhm_m2": 1.37, "percent_of_channels_reflected": 63.3, "program's_estimate_of_the_k_sum's_error_in_the_conductance_percent": 0.9}, "PBEsol": {"specific_resistance_fOhm_m2": 1.2, "conductance_per_fOhm_m2": 0.518, "perfect_crystal's_ballistic_conductance_per_fOhm_m2": 1.37, "percent_of_channels_reflected": 62.1, "program's_estimate_of_the_k_sum's_error_in_the_conductance_percent": 0.9}, "LAK": {"specific_resistance_fOhm_m2": 1.34, "conductance_per_fOhm_m2": 0.4823, "perfect_crystal's_ballistic_conductance_per_fOhm_m2": 1.36, "percent_of_channels_reflected": 64.6, "program's_estimate_of_the_k_sum's_error_in_the_conductance_percent": 0.8}}, "clean_boundary's_specific_resistance_fOhm_m2": {"r²SCAN": 1.12, "PBEsol": 1.07, "LAK": 1.18}, "added_resistance_fOhm_m2": {"r²SCAN": 0.14, "PBEsol": 0.13, "LAK": 0.16}, "added_as_percent_of_the_clean": {"r²SCAN": 13, "PBEsol": 12, "LAK": 14}, "agreement": "All 3 methods with a value have it raise the resistance, by 12% to 14%.", "in_r²SCAN": {"guest's_neighbours_within_1.25_times_its_shortest_bonds_A": {"Ru": [1.73, 1.76], "Al": [1.93]}, "widening_over_the_clean_boundary_A": 0.05, "grains'_slide_from_the_start_A": 0.16, "largest_change_in_a_distance_under_3.5_A_from_the_start_A": 0.17, "guest's_Bader_charge_e": -0.42}, "notes_on_the_results": {"doubts": ["In r²SCAN and PBEsol and LAK this cell or the clean one lacks the second, refined self-consistent run, so their difference is less sure."]}}, {"guests_per_nm2": 3.0, "guests'_spacing_along_their_rows_and_between_those_A": [5.2, 6.5], "doubts": ["Some of these results are doubtful; see the notes after them."], "results": {"r²SCAN": {"specific_resistance_fOhm_m2": 1.44, "conductance_per_fOhm_m2": 0.4616, "perfect_crystal's_ballistic_conductance_per_fOhm_m2": 1.37, "percent_of_channels_reflected": 66.3, "program's_estimate_of_the_k_sum's_error_in_the_conductance_percent": 0.7}, "PBEsol": {"specific_resistance_fOhm_m2": 1.35, "conductance_per_fOhm_m2": 0.4806, "perfect_crystal's_ballistic_conductance_per_fOhm_m2": 1.37, "percent_of_channels_reflected": 64.9, "program's_estimate_of_the_k_sum's_error_in_the_conductance_percent": 0.8}, "LAK": {"specific_resistance_fOhm_m2": 1.55, "conductance_per_fOhm_m2": 0.4387, "perfect_crystal's_ballistic_conductance_per_fOhm_m2": 1.36, "percent_of_channels_reflected": 67.8, "program's_estimate_of_the_k_sum's_error_in_the_conductance_percent": 0.8}}, "clean_boundary's_specific_resistance_fOhm_m2": {"r²SCAN": 1.12, "PBEsol": 1.07, "LAK": 1.18}, "added_resistance_fOhm_m2": {"r²SCAN": 0.32, "PBEsol": 0.28, "LAK": 0.37}, "added_as_percent_of_the_clean": {"r²SCAN": 28, "PBEsol": 26, "LAK": 31}, "agreement": "All 3 methods with a value have it raise the resistance, by 26% to 31%.", "in_r²SCAN": {"guest's_neighbours_within_1.25_times_its_shortest_bonds_A": {"Ru": [1.74, 1.76], "Al": [1.94]}, "widening_over_the_clean_boundary_A": 0.12, "grains'_slide_from_the_start_A": 0.29, "largest_change_in_a_distance_under_3.5_A_from_the_start_A": 0.25, "guest's_Bader_charge_e": -0.41}, "notes_on_the_results": {"doubts": ["In r²SCAN and PBEsol and LAK this cell or the clean one lacks the second, refined self-consistent run, so their difference is less sure."]}}], "the_boundary": {"about": "In r²SCAN, for the clean boundary in the periodic bicrystal. A bond joins unlike atoms within 3.23 Å. An atom is disturbed if its neighbours lie, as a root mean square, over a tenth of the shortest bond from their places in either grain.", "lattice_constants_A": [2.983, 2.983, 2.983], "energy_J_m2": 1.542, "excess_volume_A3_per_A2": 0.24, "repeat's_area_A2": 33.3, "the_boundary's_plane_is": "no mirror or glide plane", "disturbed_atoms_per_nm2": 36.0, "net_bonds_missing_per_nm2": 9.0, "shortest_distances_A": {"bicrystal": {"Al–Al": 2.7, "Al–Ru": 2.43, "Ru–Ru": 2.59}, "bulk": {"Al–Al": 2.98, "Al–Ru": 2.58, "Ru–Ru": 2.98}}}, "structure_at_3.0_guests_per_nm2": {"guest's_place_among_the_atoms_between_counted_from_0": 26, "repeat_in_the_plane_A": [[5.1668, 0.0, 0.0], [1.7223, 6.4441, 0.0]], "lower_crystal": {"fills_the_heights_below_A": 3.231, "vectors_A": [[-5.1668, 0.0, 0.0], [-1.7223, -6.4441, 0.0], [1.7223, 2.3015, 0.7972]], "atoms_A": [["Ru", 1.762, 6.356, 6.021], ["Al", 2.623, 6.817, 8.413]]}, "atoms_between_A": [["Al", 6.065, 5.899, 3.629], ["Ru", 3.485, 5.898, 3.629], ["Al", 0.906, 1.76, 4.437], ["Ru", 3.487, 1.755, 4.43], ["Al", 2.61, 4.052, 5.217], ["Ru", 5.196, 4.061, 5.221], ["Al", 4.338, 6.367, 6.023], ["Ru", 1.755, 6.363, 6.018], ["Al", 4.346, 2.219, 6.824], ["Ru", 1.758, 2.223, 6.844], ["Ru", 3.461, 4.511, 7.597], ["Al", 6.049, 4.526, 7.608], ["Ru", 3.489, 0.386, 8.403], ["Al", 0.905, 0.37, 8.418], ["Ru", 5.236, 2.678, 9.23], ["Al", 2.667, 2.695, 9.257], ["Al", 4.306, 4.949, 9.921], ["Ru", 1.736, 4.971, 10.01], ["Al", 4.417, 0.881, 10.76], ["Ru", 1.87, 0.857, 10.807], ["Al", 0.938, 3.098, 11.602], ["Ru", 3.524, 3.135, 11.908], ["Al", 2.598, 5.512, 12.22], ["Ru", 5.142, 5.432, 12.298], ["Ru", 1.571, 1.236, 13.434], ["Al", 4.101, 1.262, 13.578], ["H", 1.123, 2.892, 13.806], ["Ru", 1.451, 5.427, 14.405], ["Al", 3.992, 5.415, 14.525], ["Ru", 5.045, 3.137, 14.999], ["Al", 2.479, 3.085, 15.175], ["Ru", 3.277, 0.81, 15.943], ["Al", 0.686, 0.814, 15.959], ["Ru", 3.231, 4.924, 16.778], ["Al", 5.81, 4.925, 16.792], ["Al", 4.135, 2.642, 17.516], ["Ru", 1.53, 2.635, 17.53], ["Al", 2.382, 0.343, 18.336], ["Ru", 4.962, 0.339, 18.344], ["Al", 2.366, 4.474, 19.152], ["Ru", 4.951, 4.477, 19.152], ["Al", 0.663, 2.179, 19.926], ["Ru", 3.244, 2.18, 19.93], ["Al", 5.829, 6.322, 20.733], ["Ru", 3.245, 6.32, 20.736], ["Al", 4.105, 4.015, 21.536], ["Ru", 1.525, 4.015, 21.537]], "upper_crystal": {"fills_the_heights_above_A": 21.931, "vectors_A": [[5.1668, 0.0, 0.0], [1.7223, 6.4441, 0.0], [-1.7223, -2.3015, 0.7972]], "atoms_A": [["Ru", 3.253, 0.793, 15.951], ["Al", 2.392, 0.333, 18.343]]}}, "run_times": ["r²SCAN relaxation between two leads, in our DFT code (82 atoms): 14 s on one H200.", "r²SCAN relaxation of a bicrystal and its third vector, in our DFT code, 2 runs (180 to 181 atoms): 298 to 353 s each on 32 vCPUs (AMD EPYC 9755, Intel Xeon).", "r²SCAN relaxation between two leads, in our DFT code, 2 runs (83 to 247 atoms): 66 to 591 s each on 32 vCPUs (AMD EPYC, AMD EPYC 9755).", "r²SCAN transmission in our DFT code (367 atoms): 519 s on one H100.", "PBEsol transmission in our DFT code (367 atoms): 448 s on one H100.", "LAK transmission in our DFT code (367 atoms): 530 s on one H100.", "r²SCAN transmission in our DFT code, 2 runs (122 to 123 atoms): 1,352 to 1,436 s each on 32 vCPUs (AMD EPYC, AMD EPYC 9755).", "PBEsol transmission in our DFT code, 2 runs (122 to 123 atoms): 604 to 1,779 s each on 32 vCPUs (AMD EPYC, Intel Xeon).", "LAK transmission in our DFT code, 2 runs (122 to 123 atoms): 1,176 to 2,305 s each on 32 vCPUs (Intel Xeon).", "r²SCAN relaxation of a bicrystal and its third vector, in our DFT code, 2 runs (60 to 61 atoms): 61 to 160 s each on 16 vCPUs (AMD EPYC 9755, AMD EPYC 9R45)."]}